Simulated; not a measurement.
{"formula": "Mg2Au", "space_group": "Pnma", "property": "core-level binding energy in X-ray photoemission", "of": {"line": "Au 4f7/2"}, "method": {"name": "HSE06 without the valence electrons' spin–orbit coupling, with a core electron lifted to the Fermi level on one atom in a supercell of 48 atoms, and the valence electrons relaxed (ΔSCF)", "program": "dft", "known_error": "In our tests without moments, this calculation in HSE06 put 15 measured lines of elements past Ti too low by 0.4 to 2.8 eV, so only differences between one element's crystals should be set against measurements."}, "notes": ["The energies are the calculation's own, with no measured line to set their scale. In the supercell, the DFT code's search for a lower state of the electrons was off. Satellites, vibrations and surfaces are left out."], "structure": {"cell": {"a": 6.098, "b": 4.448, "c": 8.4}, "sites": [["Mg", "4c", 0.0387, 0.25, 0.2], ["Mg", "4c", 0.1712, 0.25, 0.562], ["Au", "4c", 0.227, 0.25, 0.8841]], "relaxed_in": "r²SCAN", "starting_structure": "a measured one from the Crystallography Open Database"}, "values": {"binding_energy_from_the_fermi_level_eV": 83.87, "counted_from": "the Fermi level"}, "ground_state": {"method": "r²SCAN", "program": "dft", "energy_above_hull_meV_per_atom": 0, "magnetic_order": "none"}, "notes_on_the_results": {"notes": ["The same calculation in plain r²SCAN gives 84.98 eV. Part of that difference is the core's own, and alike in all of the element's crystals."]}, "run_times": {"this_property": ["HSE06 single point (12 atoms, 108 k-points): 35 s on 16 vCPUs (AMD EPYC).", "HSE06 ΔSCF core-level binding energy from a ground state and a spin-polarised core-hole run (48 atoms, 3×3×3 k-mesh): 18 min on 32 vCPUs (AMD EPYC).", "r²SCAN single point (12 atoms, 108 k-points): 10 s on 4 vCPUs (AMD EPYC).", "r²SCAN ΔSCF core-level binding energy from a ground state and a spin-polarised core-hole run (48 atoms, 3×3×3 k-mesh): 3.0 min on 16 vCPUs (AMD EPYC).", "Together these used 11 vCPU-hours."]}}